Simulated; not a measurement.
{"formula": "Rb2AgBrF8", "space_group": "Immm", "property": "lattice thermal conductivity", "of": {"temperature_K": 300}, "method": {"name": "the phonons' Boltzmann equation with three-phonon, four-phonon and isotope scattering, and wave-like tunnelling between branches, on forces from r²SCAN", "program": "The DFT code, phono3py 4.13 and FourPhonon 1.3, with our own scripts for the force constants", "known_error": "In our tests near 300 K, some in PBEsol, crystals that were too anharmonic for this method or had imaginary modes came out at 0.3 to 4 times the measured value."}, "notes": ["The crystal is taken as perfectly ordered, and any mixing of its elements on one kind of site, as in a solid solution, would usually lower the conductivity, and greatly if their masses differ widely.", "An element's sites are numbered in the order in which the structure lists them.", "Wavevectors q are in the reciprocal axes of the conventional cell.", "The remaining notes are on the crystal's structure and ground state.", "r²SCAN puts Cu's and Ag's filled d levels too high, so such a compound's gap is typically 1 to 2 eV too narrow, and can close."], "caution": "Some of these results are doubtful; see the notes after them.", "structure": {"cell": {"a": 5.088, "b": 6.447, "c": 12.172}, "sites": [["Rb", "4i", 0, 0, 0.2186], ["Ag", "2b", 0, 0.5, 0.5], ["Br", "2d", 0.5, 0, 0.5], ["F", "4g", 0, 0.2024, 0], ["F", "4j", 0.5, 0, 0.3423], ["F", "8l", 0, 0.2961, 0.3846]], "relaxed_in": "r²SCAN", "starting_structure": "a calculated one, made by putting other elements into a structure from the Materials Project or the Crystallography Open Database and relaxing it with the learned potential PET-OMat"}, "values": {"conductivity_W_per_m_K": null}, "ground_state": {"method": "r²SCAN", "program": "dft", "energy_above_hull_meV_per_atom": 2, "magnetic_order": "none"}, "notes_on_the_results": {"notes": ["The conductivity isn't settled, since at 300 K the calculated widths of its phonons are on average 10.8% of their frequencies, and we trust this perturbation theory only up to 8%. Without four-phonon scattering, whose calculated rates are unsure once they are so high, the mean width would be 5.6%. The fitted force constants give no imaginary phonon.", "The solution itself came to 0.63 W/(m K), as a mean over directions. That and the figures below may be far off, and count as no values. In our tests, crystals that were too anharmonic mostly came out at 0.4 to 0.9 times their measured conductivities, but CuI at 4 times. The force constants were fitted to the forces in 118 randomly displaced supercells, with Born charges found by perturbation theory with r²SCAN.", "By direction, the solution came to 0.44 W/(m K) along a, 0.75 along b and 0.70 along c.", "The heat capacity is 2.20 MJ/(m³ K). In displacements as large as classical thermal motion's, the cubic forces are 20% of the harmonic ones. The strongest bonds set that figure, which says little of a loosely held atom. Over all the modes, most of which carry little heat, the phonons' widths are on average 10.8% of their frequencies, and would be 5.6% without four-phonon scattering. Four-phonon collisions make 35% of the scattering of those that carry the heat.", "Half of the heat is carried by phonons below 50 cm⁻¹, and nine tenths below 442, in a spectrum that reaches 621 and whose widest gap runs from 332 to 411. Half is carried by free paths of over 1.5 nm, in modes that hold 3.6% of the heat capacity. Half is carried by phonons that are faster than 1.6 km/s, and half by those that live longer than 1.00 ps. These medians follow whichever modes still carry the heat, so more scattering can raise them.", "By frequency, in steps of 50 cm⁻¹ from zero, the shares of the heat are 50, 25, 3, 6, 3, 0, 0, 0, 4 and 6%, with 3% above 500. By branch, counted from the lowest at each wavevector, the first 6 carry 14, 17, 25, 3, 2 and 2%, and the other 30 together 36%.", "These are the 8 modes with the largest shares of the heat on this mesh of 770 wavevectors, each with its number of equivalent wavevectors, its frequency, speed and lifetime, and their joint share: branch 3 at q = (0, 0, 1/5), ×2, 22 cm⁻¹, 3.9 km/s, 15 ps, 5.2%; branch 3 at q = (1/11, 0, 1/5), ×4, 26 cm⁻¹, 3.4 km/s, 4.5 ps, 2.2%; branch 3 at q = (0, 1/7, 0), ×2, 25 cm⁻¹, 3.0 km/s, 4.9 ps, 1.5%; branch 3 at q = (1/11, 0, 0), ×2, 17 cm⁻¹, 2.9 km/s, 6.2 ps, 1.3%; branch 3 at q = (0, 1/7, 1/5), ×4, 29 cm⁻¹, 2.8 km/s, 3.2 ps, 1.3%; branch 3 at q = (1/11, 1/7, 1/5), ×8, 31 cm⁻¹, 2.6 km/s, 2.1 ps, 1.2%; branch 3 at q = (1/11, 1/7, 0), ×4, 27 cm⁻¹, 2.6 km/s, 3.0 ps, 1.1%; branch 2 at q = (1/11, 0, 1/5), ×4, 16 cm⁻¹, 1.9 km/s, 5.6 ps, 0.9%. The modes nearest Γ also stand for the longer waves that the mesh misses, so their shares, and those of the lowest frequencies, depend on the mesh. The four-phonon rates are sampled at random, so the lifetime and share of a mode that is scattered mostly that way can be far off.", "It would be 44% higher without four-phonon scattering, the same with one isotope of each element, and 1% lower by relaxation times, which treat every collision as resisting the flow. Tunnelling between modes gives 42% of it, or 0.26 W/(m K), which is left out of the shares of the heat above. Our own correction for the longest sound waves, which phono3py's mesh samples poorly, gives 4% of the conductivity. In grains of 100 nm, whose walls scatter every phonon, it is 0.61 W/(m K), or 97% as much. That includes 0.26 W/(m K) of tunnelling, which was calculated again with the walls' scattering added to the modes' widths. Of the heat in those grains, tunnelling aside, half is carried below 53 cm⁻¹ and nine tenths below 443, and the lowest three branches carry 53%. With tunnelling, the conductivity within such a grain is 0.43 W/(m K) along a, 0.74 along b and 0.66 along c. Tunnelling isn't calculated again for the mean values without four-phonon scattering and with one isotope of each element, but is held at 0.26 W/(m K).", "By the fitted force constants, the lowest optical mode at Γ is 50 cm⁻¹, moving the atoms mostly along a, with 100% of its kinetic energy on F (70% on F3 and 30% on F1); and the lowest mode of the waves that double the cell, at q = (0, 1/2, 1/2), is 31 cm⁻¹, moving the atoms mostly along a, with 58% of its kinetic energy on F (32% on F3 and 14% on F1), 27% on Br and 15% on Rb. Under 40 cm⁻¹ the fit can be off by tens of cm⁻¹, and can hide a weak instability. A mode can be low because its atoms are heavy, so these shares needn't show which atom is held most loosely.", "At 300 K its phonons are strongly damped. Heat then also shifts their frequencies, which is left out, and can change the value by a third or more.", "A separate calculation of its harmonic spectrum, by frozen waves, found no imaginary mode at its own wavevectors."]}, "run_times": {"this_property": ["Drawing of randomly displaced supercells: 2 s on 4 vCPUs (AMD EPYC).", "r²SCAN single point, 102 runs: from 8 s (36 atoms, 16 k-points) to 32 s (60 atoms, 9 k-points) on 16 vCPUs, summing to 29 min.", "r²SCAN single point, 20 runs (36 atoms, 12 k-points): 25 to 51 s each on 4 vCPUs (Intel Xeon), summing to 12 min.", "r²SCAN DFPT permittivity and Born charges with their ground state (12 atoms, 120 k-points, further k-points of its own for the field's response): 51 s on 16 vCPUs (Intel Xeon).", "phono3py and FourPhonon, phonon Boltzmann transport with three-phonon scattering and randomly sampled four-phonon processes, after a fit of force constants to given forces (12 atoms, 770 three-phonon q-points): 4.2 min on 16 vCPUs (AMD EPYC).", "Together these used 9.8 vCPU-hours."]}}